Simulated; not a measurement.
{"formula": "C5H5Cl2CuNO", "space_group": "P2_1/c", "property": "refractive index and optical absorption", "method": {"name": "r²SCAN+rVV10 by independent particles, moved to HSE06's gap, without excitons, local fields, phonons or spin–orbit coupling", "program": "dft", "known_error": "We have no test on magnets, and in our tests on 54 other crystals with direct gaps over 1.2 eV, it missed the refractive index measured below the gap by 3% on average."}, "notes": ["The onsets share the error of HSE06's gap. In our tests on nine magnetic oxides of copper, HSE06's gap was always wider than the measured one, by 1.4 eV on average.", "The remaining notes are on the crystal's structure and ground state.", "Without a U, the gap in r²SCAN+rVV10 of a compound with moments on an open d shell can be several times too narrow.", "r²SCAN+rVV10 can choose the wrong magnetic order, or give one to a crystal that really has none."], "caution": "Some of these results are doubtful; see the notes after them.", "values": {"refractive_index_at_long_wavelengths": 1.8, "electronic_permittivity": 3.24, "refractive_index_at_589_nm": 1.86, "refractive_index_at_589_nm_by_polarisation": {"at 32° from c": 1.74, "at 15° from a": 1.89, "along b": 1.95}, "birefringence_at_long_wavelengths": 0.209, "birefringence_at_589_nm": 0.21, "abbe_number": 14, "onset_of_direct_absorption_at_1_per_μm_eV": 3.18, "onset_above_band_gap_eV": 0.02, "onset_of_direct_absorption_at_10_per_μm_eV": 3.23, "direct_absorption_at_589_nm_per_μm": 0, "efficiency_of_an_ideal_solar_cell_0.5_μm_thick_by_direct_absorption_percent": 2.5}, "structure": {"cell": {"a": 5.843, "b": 13.492, "c": 9.562, "beta": 106.51}, "sites": [["N", "4e", 0.0755, 0.1808, 0.4633], ["H", "4e", 0.0836, 0.5899, 0.4818], ["H", "4e", 0.1534, 0.7339, 0.9245], ["H", "4e", 0.208, 0.0543, 0.8731], ["H", "4e", 0.2926, 0.13, 0.3427], ["H", "4e", 0.3989, 0.1979, 0.7843], ["Cu", "4e", 0.2758, 0.5211, 0.0907], ["C", "4e", 0.0085, 0.1484, 0.9788], ["C", "4e", 0.0348, 0.7554, 0.9879], ["C", "4e", 0.1675, 0.1296, 0.8979], ["C", "4e", 0.2232, 0.1958, 0.3805], ["C", "4e", 0.2751, 0.2087, 0.8485], ["O", "4e", 0.0323, 0.0873, 0.4967], ["Cl", "4e", 0.3701, 0.618, 0.2862], ["Cl", "4e", 0.3978, 0.5729, 0.8541]], "relaxed_in": "r²SCAN+rVV10", "starting_structure": "a measured one from the Crystallography Open Database"}, "ground_state": {"method": "r²SCAN+rVV10", "program": "dft", "energy_above_hull_meV_per_atom": 332, "magnetic_order": "antiferromagnetic"}, "notes_on_the_results": {"notes": ["Every transition is moved up by 1.87 eV, which makes the least direct gap 3.18 eV, as in HSE06. That is also its band gap, to within 0.02 eV.", "The transition across r²SCAN+rVV10's least direct gap is weak: its Kane energy 2|p|²/m is 0.02 eV, as a mean over polarisations. The first transition at that point whose mean Kane energy is 1 eV or more lies 2.77 eV higher. But absorption is strong just above that gap, so the transition across the least direct gap doesn't describe the edge.", "The polarisations' onsets lie close together: their spread, from where one reaches 1 per μm to where all do, is 0.04 eV.", "Up to 10 eV, the mean ε₂, smoothed by 0.1 eV, has 5 peaks, of which the lowest in energy and the most prominent are 1.8 at 3.3 eV, 1.1 at 3.8 eV, 2.6 at 6.0 eV and 3.1 at 7.3 eV.", "Sunlight (AM1.5G) offers 1.2 mA/cm² above the band gap of 3.16 eV, of which a film 500 nm thick on a mirror, with no reflection at its front, absorbs 1.0. With only the radiative loss of a perfect absorber with that gap, a film's efficiency would be 2.5%. That is as uncertain as the absorption near the edge.", "The shift exceeds the gap that it corrects, so the strength of the absorption near the edge is uncertain. Where that absorption is strong, the index is uncertain too, even at long wavelengths. In a magnet one shift for all transitions is crude, and those within an ion's own shell, which colour many such crystals, are missing. Local fields would lower the index and the absorption most for light polarised perpendicular to its chains."]}, "run_times": {"this_property": ["HSE06 single point with band energies (120 atoms, 4 k-points, bands at 2 k-points, spin-polarised): 1.9 min on 32 vCPUs (AMD EPYC).", "r²SCAN+rVV10 single point with independent-particle optics (120 atoms, 32 k-points, 599 bands, k·p interpolation between the k-points, spin-polarised): 6.9 min on 16 vCPUs (AMD EPYC).", "r²SCAN+rVV10 single point with independent-particle optics (120 atoms, 32 k-points, 1 k-point for the optics, 147 empty bands, spin-polarised): 5.8 min on 16 vCPUs (AMD EPYC).", "Together these used 4.4 vCPU-hours."]}}